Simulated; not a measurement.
{"capacitor": "A film of tetragonal (P4mm) BaTiO₃ (001), 21 cation planes thick, ending in BaO, at the polar bulk's lattice, between RuO₂-ended SrRuO₃(001) electrodes", "model": "It's a periodic stack at 0 K, which starts as one domain with abrupt, coherent interfaces, though the search may move their outermost anions. One slab of the electrode joins the film's top to the next image's bottom, which shorts the capacitor. The cell's area is 15.7 Å², each plane has 1 of the film's cations, and the electrodes are strained onto it. All but three planes at each face of the film move sideways as one, so in its middle the octahedra can't tilt, nor the film polarise in its plane. Each electrode is centred on the fourfold axis of a simple perovskite's cell, and the stack is held to whatever symmetry it has.", "method": "Plane-wave PAW DFT in VASP 6.6.1 at 520 eV, with 6 irreducible k-points, Gaussian smearing of 0.15 eV and no spin. For each face the learned potential PET-MAD proposed structures, from the registries that keep a simple perovskite's fourfold axis, at one orientation of the electrode. The whole stack's atoms and its third cell vector were then relaxed in r²SCAN+rVV10, with PET-MAD proposing the steps. Every other method is a single point on that structure. A barrier is the distance from the Fermi level to the film's band edge, extrapolated to its outermost cations along the straight line of the electrostatic potential at its middle's atoms, whose slope is the field. In a polar (001) fluorite that line is fitted with a tail from each face, which falls to 31% a plane, so its field is the one that the middle would have without the faces' distortions. r²SCAN+rVV10's edges are those of a crystal that repeats the film's middle, on a Γ-centred mesh and without spin–orbit coupling. Each other method's edges are those, moved by its difference from r²SCAN+rVV10 in the bulk. r²SCAN+rVV10, PBEsol, LDA and RPBE, whose gaps are too small, are each self-consistent in the whole stack, as is TASK, whose gap is wider. The values with HSE06's edges keep r²SCAN+rVV10's potential and Fermi level in the stack. The polarisation is the Berry phase of the crystal that repeats the middle, and the displacement field adds the electrons' response to the film's field, by PBEsol's optical permittivity. A layer's offset is null where it lacks a fifth or more of the bulk's anions. A contact is a pair within 1.2 times the sum of its covalent radii, and isn't a bond where anions lie between two metals.", "known_errors": "These ideal interfaces miss our marks against measured ones, which are rough, oxidised and full of defects. Our 52 barriers with HSE06's edges are a mean of 0.6 eV (28%) off, counting three that we couldn't calculate as wholly wrong, and their changes between electrodes 0.47 eV (94%), with 71% of signs right. In GaN the Fermi level always came out too near the valence band, by up to 1.2 eV. In our own tests, HSE06 in the whole stack differed from its edges alone by a mean of 0.15 eV, and by up to 0.7 (25%). An electrode twice as thick moved two stacks' barriers by up to 0.07 eV (3%), and Quantum ESPRESSO matched VASP's PBEsol barriers to a mean of 0.01 eV (under 1%). The barriers' changes on switching also miss our mark. Eight are a mean of 0.7 eV (130%) from measured ones, which is worse than guessing no change. SrRuO₃'s screening length on BaTiO₃ is 2.1 and 3.4 times two measured ones. An electrode twice as thick moved two stacks' changes by 0.05 eV (14 and 10%). Faces of nearly the same energy can have very different barriers, and the search can miss a lower one. Between HfO₂, Hf₀.₅Zr₀.₅O₂ and ZrO₂ on one electrode, beyond the usual shift between those films, 30% of the barriers differed by over 0.25 eV (14% of their mean), and the worst by 2.5 eV, which can reverse the change on switching. So such a difference may come from the face that was found, and not from the film or electrode.", "numerical_checks": "The relaxation took 6 DFT points, and left a largest force of 0.026 eV/Å. A single point with spin ended with moments of up to 1.47 µB, on Ru, and an energy 1.177 eV a cell lower. A finer k-mesh moves PBEsol's barriers by up to 0.007 eV (0.4% of its gap), and the voltage across the film from -0.764 to -0.763 V (by 0%). Spin moves r²SCAN+rVV10's barriers by up to 0.132 eV (5.9% of its gap), and the voltage across the film from -0.848 to -0.791 V (by 7%).", "doubts": ["Some of these results are doubtful; see the notes after them."], "the_film's_bulk": {"lattice": "stress-free", "atoms_in_its_cell": 5, "that_cell's_r²SCAN+rVV10_edges_A": [3.965, 3.965, 4.061], "angles_deg": [90.0, 90.0, 90.0], "gaps_eV": {"r²SCAN+rVV10": 2.23, "PBEsol": 1.83, "LDA": 1.78, "RPBE": 1.91, "TASK": 2.62, "HSE06": 3.33}, "the_polar_phase's_r²SCAN+rVV10_polarisation_across_the_film_uC_per_cm2": 34.4, "its_PBEsol_optical_permittivity": 5.65}, "the_electrodes": {"crystal": "cubic perovskite SrRuO₃", "face": "RuO₂-ended SrRuO₃(001)", "r²SCAN+rVV10_bulk_a_b_c_A": [3.919, 3.919, 3.919], "principal_strains_to_fit_the_film_percent": [1.2, 1.2], "atomic_planes": 7, "atoms_in_its_first_plane": {"Ru": 1, "O": 2}}, "on_switching": {"about": "The downward state is the upward one inverted. Each electrode keeps one registry in both polarities, but its bonding can change. The effective screening length is ε₀ times the barrier's change over the displacement field's, and is negative where that bonding outweighs the imperfect screening.", "either_electrode": {"electron_barrier_with_the_polarisation_pointing_away_less_towards_it_eV": {"r²SCAN+rVV10": 0.85, "PBEsol": 0.76, "LDA": 0.76, "RPBE": 0.79, "TASK": 0.95, "the_methods_agree_in_sign": "yes", "PBEsol_on_a_finer_k-mesh": 0.76, "r²SCAN+rVV10_with_spin": 0.79}, "r²SCAN+rVV10_effective_screening_length_A": 0.158}}, "polarised_upwards": {"outcome": "It stays polar, with 72% of the bulk's polarisation across its middle.", "between_the_outermost_cation_planes_A": 40.3, "barriers_at_the_bottom_and_top_eV": {"HSE06's edges on r²SCAN+rVV10's line-up": {"for_electrons": [1.51, 0.66], "for_holes": [1.81, 2.66]}, "r²SCAN+rVV10": {"for_electrons": [1.11, 0.27], "for_holes": [1.09, 1.94]}, "PBEsol": {"for_electrons": [0.82, 0.05], "for_holes": [0.99, 1.76]}, "LDA": {"for_electrons": [0.77, 0.01], "for_holes": [0.99, 1.75]}, "RPBE": {"for_electrons": [0.89, 0.11], "for_holes": [1.0, 1.79]}, "TASK": {"for_electrons": [1.33, 0.39], "for_holes": [1.28, 2.22]}, "PBEsol_on_a_finer_k-mesh": {"for_electrons": [0.82, 0.06], "for_holes": [0.98, 1.75]}, "r²SCAN+rVV10_with_spin": {"for_electrons": [0.98, 0.19], "for_holes": [1.23, 2.02]}}, "upward_field_in_the_film_MV_per_cm": {"r²SCAN+rVV10": -2.1, "PBEsol": -1.9, "LDA": -1.9, "RPBE": -2.0, "TASK": -2.3}, "r²SCAN+rVV10_in_the_middle": {"upward_polarisation_of_its_structure_at_no_field_uC_per_cm2": 24.8, "upward_displacement_field_uC_per_cm2": 23.8, "strain_across_the_film_percent": -0.8}, "r²SCAN+rVV10_cation_planes_from_the_bottom": {"height_A": [0.0, 2.05, 4.02, 6.09, 8.04, 10.12, 12.07, 14.15, 16.1, 18.18, 20.13, 22.21, 24.16, 26.24, 28.19, 30.27, 32.22, 34.3, 36.25, 38.31, 40.3], "cations'_offset_above_their_layer's_anions_A": [0.05, 0.09, 0.08, 0.1, 0.08, 0.1, 0.08, 0.1, 0.08, 0.1, 0.08, 0.1, 0.08, 0.1, 0.08, 0.1, 0.08, 0.1, 0.08, 0.09, 0.11], "that_offset_in_the_bulk_A": [0.13, 0.14, 0.13, 0.14, 0.13, 0.14, 0.13, 0.14, 0.13, 0.14, 0.13, 0.14, 0.13, 0.14, 0.13, 0.14, 0.13, 0.14, 0.13, 0.14, 0.13], "states_at_the_Fermi_level_per_eV_and_cation": [0.025, 0.024, 0.00092, 0.00094, 1.8e-05, 4.7e-05, 7.5e-07, 2.5e-06, 3.9e-08, 7.2e-08, 8.7e-09, 1e-06, 9.6e-08, 1.7e-05, 1.4e-06, 0.00024, 2e-05, 0.0032, 0.00085, 0.052, 0.025], "cations'_mean_Bader_charge_e": [1.57, 2.29, 1.56, 2.3, 1.56, 2.3, 1.56, 2.3, 1.56, 2.3, 1.56, 2.3, 1.56, 2.3, 1.56, 2.3, 1.56, 2.3, 1.56, 2.28, 1.56]}, "r²SCAN+rVV10_interfaces": {"bottom": {"outermost_cations_to_the_electrode's_first_plane_A": 2.07, "that_plane's_buckling_A": 0.09, "outermost_non-metals'_heights_beyond_those_cations_A": {"O": [0.05]}, "contacts_from_the_film_to_the_electrode": [{"pair": "O–Ru", "per_nm2": 6.4, "shortest_and_mean_A": [1.97, 1.97]}, {"pair": "Ba–O", "per_nm2": 25.4, "shortest_and_mean_A": [2.89, 2.89]}, {"pair": "Ba–Ru", "per_nm2": 25.4, "shortest_and_mean_A": [3.45, 3.45]}, {"pair": "Ba–Sr", "per_nm2": 6.4, "shortest_and_mean_A": [3.97, 3.97]}], "Bader_charge_of_the_electrode's_nearer_half_e_per_nm2": -1.05, "outermost_non-metals'_mean_Bader_charges_e": {"O": -1.17}, "search": "Of 2 structures relaxed on PET-MAD, no other was distinct and low enough to try in DFT."}, "top": {"outermost_cations_to_the_electrode's_first_plane_A": 1.97, "that_plane's_buckling_A": 0.03, "outermost_non-metals'_heights_beyond_those_cations_A": {"O": [-0.11]}, "contacts_from_the_film_to_the_electrode": [{"pair": "O–Ru", "per_nm2": 6.4, "shortest_and_mean_A": [2.06, 2.06]}, {"pair": "Ba–O", "per_nm2": 25.4, "shortest_and_mean_A": [2.8, 2.8]}, {"pair": "Ba–Ru", "per_nm2": 25.4, "shortest_and_mean_A": [3.41, 3.41]}, {"pair": "Ba–Sr", "per_nm2": 6.4, "shortest_and_mean_A": [3.93, 3.93]}], "Bader_charge_of_the_electrode's_nearer_half_e_per_nm2": -1.89, "outermost_non-metals'_mean_Bader_charges_e": {"O": -1.19}, "search": "Of 2 structures relaxed on PET-MAD, no other was distinct and low enough to try in DFT."}}, "r²SCAN+rVV10_structure": {"formula": "Ba11O42Ti10Ru4Sr3", "cell_A": [[3.965, 0.0, 0.0], [0.0, 3.965, 0.0], [0.0, 0.0, 55.93]], "atoms_x_y_z_A": "O 0.00 1.98 -5.94; O 1.98 3.97 -5.94; Ru 1.98 1.98 -5.93; O 1.98 1.98 -4.01; Sr 0.00 3.97 -3.97; O 0.00 1.98 -2.10; O 1.98 3.97 -2.10; Ru 1.98 1.98 -2.01; O 1.98 1.98 -0.05; Ba 0.00 3.97 0.00; O 1.98 3.97 1.96; O 0.00 1.98 1.96; Ti 1.98 1.98 2.05; O 1.98 1.98 3.93; Ba 0.00 3.97 4.02; O 1.98 3.97 5.99; O 0.00 1.98 5.99; Ti 1.98 1.98 6.09; O 1.98 1.98 7.96; Ba 0.00 3.97 8.04; O 1.98 3.97 10.02; O 0.00 1.98 10.02; Ti 1.98 1.98 10.12; O 1.98 1.98 11.99; Ba 0.00 3.97 12.07; O 1.98 3.97 14.05; O 0.00 1.98 14.05; Ti 1.98 1.98 14.15; O 1.98 1.98 16.02; Ba 0.00 3.97 16.10; O 1.98 3.97 18.08; O 0.00 1.98 18.08; Ti 1.98 1.98 18.18; O 1.98 1.98 20.05; Ba 0.00 3.97 20.13; O 1.98 3.97 22.11; O 0.00 1.98 22.11; Ti 1.98 1.98 22.21; O 1.98 1.98 24.08; Ba 0.00 3.97 24.16; O 1.98 3.97 26.14; O 0.00 1.98 26.14; Ti 1.98 1.98 26.24; O 1.98 1.98 28.11; Ba 0.00 3.97 28.19; O 1.98 3.97 30.17; O 0.00 1.98 30.17; Ti 1.98 1.98 30.27; O 1.98 1.98 32.14; Ba 0.00 3.97 32.22; O 1.98 3.97 34.20; O 0.00 1.98 34.20; Ti 1.98 1.98 34.30; O 1.98 1.98 36.17; Ba 0.00 3.97 36.25; O 1.98 3.97 38.22; O 0.00 1.98 38.22; Ti 1.98 1.98 38.31; O 1.98 1.98 40.19; Ba 0.00 3.97 40.30; Ru 1.98 1.98 42.25; O 0.00 1.98 42.28; O 1.98 3.97 42.28; O 1.98 1.98 44.21; Sr 0.00 3.97 44.23; O 0.00 1.98 46.15; O 1.98 3.97 46.15; Ru 1.98 1.98 46.16; O 1.98 1.98 48.08; Sr 0.00 3.97 48.09"}}, "notes_on_the_results": {"doubts": ["In this stack, spin moves r²SCAN+rVV10's barriers by up to 0.132 eV (5.9% of its gap), and the voltage across the film from -0.848 to -0.791 V (by 7%).", "In this stack, in r²SCAN+rVV10 a band edge at a face is within 0.3 eV of the Fermi level or past it, so carriers may spill into the film and screen it more than they would with the true gap."]}, "run_times": ["r²SCAN+rVV10 relaxation of the film's bulk crystal in VASP (5 atoms): 494 s on 32 vCPUs (AMD EPYC).", "r²SCAN+rVV10, PBEsol, LDA, RPBE, TASK band edges of the film's bulk crystal in VASP (5 atoms): 51 s on 32 vCPUs (AMD EPYC).", "HSE06 band edges of the film's bulk crystal in VASP (5 atoms): 881 s on 32 vCPUs (AMD EPYC).", "r²SCAN+rVV10 Berry phases and PBEsol optical permittivity of the film's bulk crystal in VASP (5 atoms): 1,003 s on 32 vCPUs (AMD EPYC).", "r²SCAN+rVV10 relaxation of an electrode's bulk crystal in VASP (5 atoms): 482 s on 16 vCPUs (AMD EPYC).", "search for an interface's structure with the learned potential PET-MAD, 2 runs (35 atoms): 36 to 38 s each on 8 vCPUs (AMD EPYC).", "first relaxation of a capacitor with the learned potential PET-MAD (70 atoms): 16 s on 8 vCPUs (Intel Xeon).", "r²SCAN+rVV10 relaxation of a capacitor in VASP, with steps from PET-MAD (70 atoms): 2,326 s on 32 vCPUs (AMD EPYC).", "r²SCAN+rVV10 single point of a capacitor in VASP, with Bader charges by critic2 (70 atoms): 496 s on 32 vCPUs (Intel Xeon).", "PBEsol, LDA, RPBE single points of a capacitor in VASP (70 atoms): 576 s on 32 vCPUs (AMD EPYC).", "PBEsol single point of a capacitor in VASP (70 atoms): 268 s on 32 vCPUs (AMD EPYC).", "r²SCAN+rVV10 single point of a capacitor with spin in VASP (70 atoms): 1,080 s on 32 vCPUs (AMD EPYC).", "TASK single point of a capacitor in VASP (70 atoms): 647 s on 32 vCPUs (AMD EPYC).", "r²SCAN+rVV10 band edges and Berry phase of a crystal that repeats the film's middle in VASP (5 atoms): 125 s on 32 vCPUs (AMD EPYC)."]}